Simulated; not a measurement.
{"formula": "Ni2O(PO4)", "space_group": "I4_1/amd", "property": "magnetic ground state among collinear orders", "method": {"name": "r²SCAN", "program": "dft", "known_error": "On oxides and halides that come out as metals without a U in our tests, it told rightly whether a magnet has a net moment or is an antiferromagnet in 25 of 44, and gave moments to 32 of 38 that have no magnetic order. Its competing phases and elements may have used any of our builds. Put on one zero, their energies agreed within 0.13 meV per atom in nine of ten, but about one magnetic run in fifty ended in another state."}, "notes": ["The moments are spins alone, and a site's is that within a sphere whose radius is about 0.4 of its atom's shortest bond.", "Plain r²SCAN's moments in the antiferromagnetic metals that we tested were about right where the measured ones are large, but 1 to 2 μB too high where those are about 2 μB or less. Plain r²SCAN also gives moments, small or large, to many metals that have no magnetic order.", "Without a U, r²SCAN can turn an insulating oxide or halide with moments into a metal."], "caution": "Some of these results are doubtful; see the notes after them.", "values": {"magnetic_order": "antiferromagnetic", "kind_of_order_is_decided_in_this_method": false, "net_moment_μB_per_formula_unit": 0.0, "site_moments_μB": {"Ni": [1.4, -1.4]}, "list_of_orders": [{"order": "the ground state's order (spins opposed in all of the Ni–Ni pairs at 2.64 Å, half at 3.49 Å and all at 6.45 Å)", "energy_meV_per_magnetic_atom": -5.4}, {"order": "spins opposed in half of the Ni–Ni pairs at 2.64 Å, 1/4 at 3.49 Å and half at 6.45 Å", "energy_meV_per_magnetic_atom": -1.4}, {"order": "parallel spins", "energy_meV_per_magnetic_atom": 0}, {"order": "spins opposed in all of the Ni–Ni pairs at 2.64 Å, half at 3.49 Å and none at 6.45 Å", "energy_meV_per_magnetic_atom": 5.8}]}, "structure": {"origin_choice": 2, "cell": {"a": 5.288, "c": 11.772}, "sites": [["Ni", "8c", 0, 0, 0], ["P", "4b", 0, 0.25, 0.375], ["O", "4a", 0, 0.75, 0.125], ["O", "16h", 0, 0.0051, 0.3054]], "relaxed_in": "r²SCAN", "starting_structure": "a calculated one from the Materials Project"}, "ground_state": {"method": "r²SCAN", "program": "dft", "energy_above_hull_meV_per_atom": 0}, "notes_on_the_results": {"notes": ["By their coarse meshes of k-points, the list's energies can be several meV off.", "In r²SCAN+U the crystal comes out ferromagnetic instead.", "The magnetic order is undecided, since the lowest states are too close to rank with confidence. One of them has a net moment of 1.0 μB per formula unit, and the values are for another. Spins are opposed in all of the Ni–Ni pairs at 2.64 Å and in half at 3.49 Å. The spins form alternating (110) layers, 1.9 Å apart.", "This is the lowest state found from ten collinear starts. The list's distances and energies, per Ni, are from rougher runs with fewer k-points, on the structure relaxed from parallel spins. With the full k-points, and relaxed only where that promised a gain, this state lies 5.6 meV per Ni below parallel spins. Relaxing this order promised next to no gain, so its structure is the one to which the parallel start relaxed. The list leaves out further states, from +7.1 up."]}}